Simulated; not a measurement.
{"formula": "Ti4Co4Ge7", "space_group": "I4/mmm", "property": "electric field gradients and quadrupole couplings", "method": {"name": "r²SCAN", "program": "dft", "known_error": "In our tests on 74 crystals, 83 quadrupole couplings of various elements lay typically 10% from the measured ones, and within 25% four times in five, though small ones can be far off."}, "notes": ["The gradients are for atoms at rest. Vzz is the tensor's principal value of largest size. A coupling is the size of eQVzz/h, for the isotope's tabulated quadrupole moment Q (Stone, IAEA, INDC(NDS)-0833, 2021). A site's number counts its element's sites in the structure's order.", "The remaining notes are on the crystal's structure and ground state.", "r²SCAN puts the magnetic metals Cr, Fe and Co too low in energy beside many of their compounds, so one that has been made can seem unstable, most of all where that element is among its competing phases."], "structure": {"cell": {"a": 12.773, "c": 5.048}, "sites": [["Ti", "8h", 0.3631, 0.3631, 0], ["Ti", "8i", 0.1922, 0, 0], ["Co", "16k", 0.15, 0.65, 0.25], ["Ge", "4e", 0, 0, 0.251], ["Ge", "8h", 0.2033, 0.2033, 0], ["Ge", "8i", 0.4031, 0, 0], ["Ge", "8j", 0.215, 0.5, 0]], "relaxed_in": "r²SCAN", "starting_structure": "a calculated one from the Materials Project"}, "values": {"sites": {"Ti1": {"Vzz_1e21_V_per_m2": 2.86, "asymmetry": 0.5, "isotope": "49Ti", "quadrupole_coupling_size_MHz": 17.1, "highest_NQR_line_MHz": 3.57}, "Ti2": {"Vzz_1e21_V_per_m2": 1.82, "asymmetry": 0.69, "isotope": "49Ti", "quadrupole_coupling_size_MHz": 10.9, "highest_NQR_line_MHz": 2.21}, "Co": {"Vzz_1e21_V_per_m2": -2.85, "asymmetry": 0.42, "Vzz_axis": "at right angles to c", "isotope": "59Co", "quadrupole_coupling_size_MHz": 28.9, "highest_NQR_line_MHz": 6.09}, "Ge1": {"Vzz_1e21_V_per_m2": 9.54, "asymmetry": 0.0, "isotope": "73Ge", "quadrupole_coupling_size_MHz": 45.2, "highest_NQR_line_MHz": 7.54}, "Ge2": {"Vzz_1e21_V_per_m2": -6.77, "asymmetry": 0.32, "isotope": "73Ge", "quadrupole_coupling_size_MHz": 32.1, "highest_NQR_line_MHz": 5.31}, "Ge3": {"Vzz_1e21_V_per_m2": 10.9, "asymmetry": 0.24, "isotope": "73Ge", "quadrupole_coupling_size_MHz": 51.7, "highest_NQR_line_MHz": 8.58}, "Ge4": {"Vzz_1e21_V_per_m2": -7.94, "asymmetry": 0.06, "isotope": "73Ge", "quadrupole_coupling_size_MHz": 37.6, "highest_NQR_line_MHz": 6.27}}}, "ground_state": {"method": "r²SCAN", "program": "dft", "energy_above_hull_meV_per_atom": 16, "magnetic_order": "none"}, "notes_on_the_results": {"notes": ["By Löwdin's projections, Co's d orbitals hold 8.03 electrons, and dxy + dx²−y² − (dxz + dyz)/2 − dz² is −0.14, with z along the axis of Vzz. These counts move charge from anions to cations, so they compare only between sites with like neighbours, and to about 0.03 electron. A positive imbalance makes Vzz more positive, but uneven p orbitals, which aren't counted, often outweigh it.", "At Ti1, Ti2, Ge1, Ge2, Ge3 and Ge4, a coarser mesh of k-points may change the gradient by up to a quarter, or by 0.04 × 10²¹ V/m² where it is small."]}, "run_times": {"this_property": ["r²SCAN single point with electric field gradients, 2 runs (30 atoms): 21 s (160 k-points) and 34 s (320 k-points) on 16 vCPUs (AMD EPYC).", "r²SCAN single point (30 atoms, 320 k-points): 48 s on 16 vCPUs (AMD EPYC).", "Together these used 27 vCPU-minutes."]}}